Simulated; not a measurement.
{"series": "On bare α-Al₂O₃(0001), one Al atom takes one CF₃COO after another", "what_changes": "their number", "about": "These values are gathered from the members' own records, and the series may have further members that aren't given here. A pair of members is compared in the methods that have both. The methods disagree on it if two put it in opposite orders, each by more than any stated margin, and it's otherwise too close to tell if one is within that margin. Signs are counted likewise. A percentage is null where the mean size is within the margin. Agreement between methods doesn't show that they're right.", "quantities": [{"quantity": "the energy to take up the last ligand from its acid, in eV", "methods_and_checks": ["A model of a step in thermal atomic layer etching. Materials and reagents are varied systematically, so this pair needn't be a known or workable etch. Each value is the energy of its equation's right side less the left, so a large positive one is a very unfavourable step. What isn't in square brackets is a gas. Each gas is the one written molecule, though some would condense or form dimers, as those of Al and Ga do strongly. Plane-wave PAW DFT, with no zero-point terms. Learned potentials proposed the structures, r²SCAN+rVV10 converged them, and any other method is a single point on those. RPBE has no dispersion term, so can put a state that dispersion binds, as it does a large adsorbed molecule, far too high. This sort missed our check against whether acetylacetone etches oxide powders continuously, a little or not at all, which tests only an order. Over 9 cases, the energy of an atom's whole removal from one flat face in r²SCAN+rVV10 put 7 of 20 like pairs (35%) in the measured order, where the mark was 75% and chance gives 50%. So these energies alone don't tell which oxides an acid etches. No other acid was tested. Split afterwards, 4 of 6 pairs of one valence were right, but only 3 of the other 14. The likely reason is that these energies lack the entropy of the gas that is used up, and so favour a metal that takes more ligands. With two or more ligands on the atom, one search alone can miss a far lower form. "], "members": [{"member": "1", "note": "[surface] + CF₃COOH → [Al with 1 CF₃COO, 1 H].", "r²SCAN+rVV10": -2.65, "HSE06-D3(BJ)": -2.5, "rev-vdW-DF2": -2.33, "RPBE": -1.42, "ωB97M-V": -2.53}, {"member": "2", "note": "[Al with 1 CF₃COO, 1 H] + CF₃COOH → [Al with 2 CF₃COO, 2 H]. With 2 CF₃COO, the Al atom has moved 2.8 Å from its site. By a learned potential, the surface with 2 CF₃COO on its Al atom and 2 H on its O atoms is metastable by about 0.6 eV.", "r²SCAN+rVV10": -3.15, "HSE06-D3(BJ)": -3.06, "rev-vdW-DF2": -2.95, "RPBE": -2.57, "ωB97M-V": -3.15}, {"member": "3", "note": "[Al with 2 CF₃COO, 2 H] + CF₃COOH → [Al with 3 CF₃COO, 3 H]. With 2 CF₃COO, the Al atom has moved 2.8 Å from its site. With 3 CF₃COO, the Al atom has moved 5.6 Å from its site. By a learned potential, the surface with 2 CF₃COO on its Al atom and 2 H on its O atoms is metastable by about 0.6 eV.", "r²SCAN+rVV10": -3.13, "HSE06-D3(BJ)": -3.0, "rev-vdW-DF2": -2.79, "RPBE": -1.88, "ωB97M-V": -3.12}], "agreement": {"margin": 0.03, "all methods but RPBE": {"on_each_member's_sign": {"agree": 3, "disagree": 0}, "on_each_pair's_order": {"agree": 2, "disagree": 0, "too_close_to_tell": 1}}, "all methods": {"on_each_member's_sign": {"agree": 3, "disagree": 0}, "on_each_pair's_order": {"agree": 2, "disagree": 0, "too_close_to_tell": 1}}, "HSE06-D3(BJ) against r²SCAN+rVV10": {"on_each_member's_sign": {"agree": 3, "disagree": 0}, "on_each_pair's_order": {"agree": 2, "disagree": 0, "too_close_to_tell": 1}, "mean_difference": 0.123, "mean_absolute_difference_as_percent_of_the_mean_size": 4.1, "mean_absolute_difference_in_changes_between_members_as_percent_of_their_mean_size": 12.0}, "rev-vdW-DF2 against r²SCAN+rVV10": {"on_each_member's_sign": {"agree": 3, "disagree": 0}, "on_each_pair's_order": {"agree": 2, "disagree": 0, "too_close_to_tell": 1}, "mean_difference": 0.287, "mean_absolute_difference_as_percent_of_the_mean_size": 9.6, "mean_absolute_difference_in_changes_between_members_as_percent_of_their_mean_size": 28.0}, "ωB97M-V against r²SCAN+rVV10": {"on_each_member's_sign": {"agree": 3, "disagree": 0}, "on_each_pair's_order": {"agree": 2, "disagree": 0, "too_close_to_tell": 1}, "mean_difference": 0.0433, "mean_absolute_difference_as_percent_of_the_mean_size": 1.5, "mean_absolute_difference_in_changes_between_members_as_percent_of_their_mean_size": 24.0}, "RPBE against r²SCAN+rVV10": {"on_each_member's_sign": {"agree": 3, "disagree": 0}, "on_each_pair's_order": {"agree": 2, "disagree": 0, "too_close_to_tell": 1}, "mean_difference": 1.02, "mean_absolute_difference_as_percent_of_the_mean_size": 34.3, "mean_absolute_difference_in_changes_between_members_as_percent_of_their_mean_size": 134.0}}}]}